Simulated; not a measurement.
{"material": "W on AlAs(001)", "family": "semiconductors under one contact", "design": {"semiconductor": "AlAs", "face": "(001)", "contact": "W"}, "name": "W on AlAs(001)", "semiconductor": "AlAs", "semiconductor_face": "(001)", "contact": "W", "contact_structure": "bcc", "contact_space_group": "Im-3m", "spin": "none, so any magnetic order is left out", "terminating_element": null, "segregated_element": null, "method": "Periodic cells of alternating semiconductor and contact, each with two interfaces and its own orientation of the contact, which takes the strain. The learned potential PET-MAD chose each cell's endings and arrangement. Our DFT code then relaxed all but the semiconductor's middle in r²SCAN (PAW, 480 eV). A barrier joins r²SCAN's Fermi level to the bulk's HSE06 band edges through the electrostatic potential in that middle, with spin–orbit coupling in the valence edge. It and the interface energy are means of the cell's two interfaces. The interface energy is against the bulk semiconductor and the strained contact, whose strain energy is the learned potential's, at the chemical potentials given, which are in the middle of any range that is left free, and against the pure element for any added atoms. That with no reservoir has each cell at the potentials that favour it least, of those that the two crystals allow. A relaxation has settled once its forces are under 0.12 eV/Å and the next step promises under 0.03 eV, or once they are under 0.35 eV/Å and two steps have gained under 0.03 eV.", "check_against_measurements": {"summary": "The calculated electron barriers were compared with 84 published values, for cleanly laid metals and a few silicides on 16 semiconductors, and their difference between two semiconductors under one contact was 0.42 eV off (root mean square), or 0.38 eV without two partly finished cases. Diamond, SiC, GaN and ZnO were then set aside, as their barriers had been 0.6 to 1.2 eV off in separate checks of changing the contact, and on the other eleven it was 0.30 eV off, against 0.58 eV for predicting none, with barriers that were 0.16 eV too low on average, and nearly 0.4 eV on ZnS, ZnTe and CdTe. The difference between two contacts on one III–V crystal was worse than predicting none, and so was that between two nitrides or other such compounds on Si or Ge. On Ge, counting a later comparison, six of the seven contacts that were calculated under 0.35 eV measure 0.49 to 0.60. The ordered alloys, InAs, GaSb, AlSb, AlP, BP, BAs, BeTe, CdSe, the polar faces of CdS, compound contacts on any of these but Si and Ge, hole barriers, interface energies and the effect of changing the face are unchecked.", "properties": {"electron barrier": {"bar": "missed, with an error in a change of 0.42 eV, against a bar of 0.40 and 1.50 for predicting no change, once two partly finished cases are counted", "least_change_taken_as_resolved": "0.45 eV"}}, "failed": {"a barrier's change between two contacts on one III–V crystal": "an error in a change of 0.22 eV, against a bar of 0.40 and 0.17 for predicting no change", "a barrier's change between two nitrides or other such compounds on Si or Ge": "an error in a change of 0.36 eV, against a bar of 0.40 and 0.26 for predicting no change"}}, "notes": ["arsenic's chemical potential is against its layers as r²SCAN relaxed them, which lie much further apart than in grey arsenic", "every interface is clean and at 0 K; the search lets the outer 3 to 4 Å of each crystal mix, which for a reactive metal can take up most or all of the contact, as that may be only 11 Å thick", "the search is short and can miss the lowest arrangement, and the barriers have no image lowering or band bending", "the k-mesh is shifted to leave out the zone's centre, so states at a band's very edge aren't sampled; a negative barrier means that the Fermi level lies in the band, and its size is rough", "VASP supplied the band edges' small steps from the k-mesh to the true extrema, and the spin–orbit shift"], "electron_barrier_eV": 1.08, "hole_barrier_eV": 0.91, "hse06_band_gap_eV": 1.99, "interface_energy_J_per_m2": 2.15, "interface_energy_with_no_reservoir_J_per_m2": 2.15, "values_are": "means over the cells", "cells_without_a_result": 0, "barrier_standard_error_eV": 0.21, "barrier_standard_error_is": "from the difference between a cell's two interfaces", "chemical_potentials_against_the_elements_eV": {"Al": -0.63, "As": -0.63, "W": 0.0}, "cells": [{"contact_face": "(100)", "contact_strains_percent": [0.1, 0.1], "area_angstrom2": 80.6, "formula": "Al43As43W64", "electron_barrier_eV": 1.13, "hole_barrier_eV": 0.86, "interface_energy_J_per_m2": 2.09, "rough_electron_barriers_at_the_semiconductors_upper_and_lower_faces_from_the_field_in_its_middle_eV": [0.88, 1.38], "k_mesh": [4, 4, 1], "largest_force_eV_per_angstrom": 0.097, "relaxation_settled": true, "thickest_mixed_layer_angstrom": 0.0, "contact_atoms": 64, "contact_atoms_over_3.6_angstrom_from_the_semiconductors": 32, "structure_from_the_learned_potential": {"lattice_angstrom": [[4.014, 8.028, 0.0], [-8.028, 4.014, 0.0], [-0.479, -2.55, 36.238]], "species": ["W", "W", "W", "W", "W", "W", "W", "W", "W", "W", "W", "W", "W", "W", "W", "W", "W", "W", "W", "W", "W", "W", "W", "W", "As", "As", "As", "As", "Al", "Al", "Al", "Al", "Al", "Al", "As", "As", "As", "As", "As", "Al", "Al", "Al", "Al", "Al", "As", "As", "As", "As", "As", "Al", "Al", "Al", "Al", "Al", "As", "As", "As", "As", "As", "Al", "Al", "Al", "Al", "Al", "As", "As", "As", "As", "As", "Al", "Al", "Al", "Al", "Al", "As", "As", "As", "As", "As", "Al", "Al", "Al", "Al", "Al", "As", "As", "As", "As", "As", "Al", "Al", "Al", "Al", "Al", "As", "As", "As", "As", "As", "Al", "Al", "Al", "Al", "Al", "Al", "Al", "As", "As", "As", "As", "W", "W", "W", "W", "W", "W", "W", "W", "W", "W", "W", "W", "W", "W", "W", "W", "W", "W", "W", "W", "W", "W", "W", "W", "W", "W", "W", "W", "W", "W", "W", "W", "W", "W", "W", "W", "W", "W", "W", "W"], "cartesian_positions_angstrom": [[0.491, 7.577, -15.692], [-0.507, 0.549, -15.691], [-3.518, 9.578, -15.678], [-4.526, 2.562, -15.677], [-1.514, 3.564, -15.678], [1.497, 4.561, -15.677], [-2.519, 6.574, -15.671], [-5.525, 5.566, -15.668], [0.501, 2.56, -14.105], [-4.518, 7.566, -14.104], [-0.518, 5.569, -14.104], [-3.523, 4.577, -14.101], [2.495, 6.561, -14.094], [-2.51, 1.569, -14.093], [-1.517, 8.585, -14.074], [-6.523, 3.557, -14.072], [-0.505, 0.54, -12.594], [0.488, 7.59, -12.593], [-1.507, 3.568, -12.55], [1.489, 4.559, -12.548], [-3.554, 9.578, -12.545], [-4.481, 2.563, -12.536], [-2.502, 6.563, -12.5], [-5.54, 5.577, -12.488], [-4.479, 7.617, -11.248], [-3.568, 4.536, -11.237], [0.347, 2.465, -11.196], [-0.358, 5.667, -11.19], [-1.491, 8.708, -10.945], [-6.546, 3.415, -10.941], [2.519, 6.716, -10.889], [-2.52, 1.396, -10.862], [-5.919, 6.262, -9.48], [-2.094, 5.788, -9.449], [2.005, 8.036, -8.737], [-1.99, 8.035, -8.534], [-6.047, 4.028, -8.526], [-1.981, 3.639, -8.426], [1.982, 4.387, -8.422], [0.053, 7.973, -7.18], [3.952, 8.081, -7.176], [-3.976, 3.951, -7.086], [-4.055, 8.092, -7.083], [0.003, 4.007, -7.038], [-0.004, 9.967, -5.685], [-4.012, 6.02, -5.702], [-4.01, 10.101, -5.683], [0.0, 1.986, -5.653], [-0.001, 6.036, -5.658], [2.007, 6.021, -4.257], [-2.007, 2.007, -4.257], [-2.007, 6.021, -4.257], [-2.007, 10.034, -4.257], [-6.021, 6.021, -4.257], [2.007, 8.028, -2.838], [-2.007, 4.014, -2.838], [-2.007, 8.028, -2.838], [-6.021, 4.014, -2.838], [2.007, 4.014, -2.838], [-4.014, 8.028, -1.419], [4.014, 8.028, -1.419], [0.0, 4.014, -1.419], [0.0, 8.028, -1.419], [-4.014, 4.014, -1.419], [-4.014, 10.034, 0.0], [0.0, 2.007, 0.0], [0.0, 6.021, 0.0], [-4.014, 2.007, 0.0], [-4.014, 6.021, 0.0], [-2.007, 6.021, 1.419], [-2.007, 10.034, 1.419], [-6.021, 6.021, 1.419], [2.007, 6.021, 1.419], [-2.007, 2.007, 1.419], [-2.007, 8.028, 2.838], [-6.021, 4.014, 2.838], [2.007, 4.014, 2.838], [2.007, 8.028, 2.838], [-2.007, 4.014, 2.838], [0.0, 4.014, 4.257], [0.0, 8.028, 4.257], [-4.014, 4.014, 4.257], [-4.014, 8.028, 4.257], [0.0, 0.0, 4.257], [-0.045, 6.035, 5.692], [-4.013, 2.006, 5.637], [-3.968, 6.006, 5.693], [-4.007, 10.041, 5.706], [-0.005, 2.0, 5.706], [-5.976, 5.905, 7.075], [1.961, 6.135, 7.075], [-1.956, 9.998, 7.094], [-2.055, 2.045, 7.096], [-2.005, 6.024, 7.196], [2.002, 4.011, 8.293], [-5.879, 3.878, 8.586], [1.863, 8.161, 8.584], [-2.205, 4.0, 8.6], [-1.803, 8.048, 8.603], [-3.999, 8.432, 9.557], [-0.022, 3.596, 9.572], [-8.029, 4.011, 9.704], [-3.006, 3.909, 11.099], [-0.982, 8.143, 11.105], [-5.798, 3.029, 11.113], [1.812, 9.025, 11.113], [-4.996, 10.046, 11.284], [-7.006, 6.011, 11.292], [-0.068, 5.193, 11.374], [-3.914, 6.863, 11.385], [-8.016, 4.018, 12.499], [-0.958, 3.002, 12.655], [-3.024, 9.051, 12.667], [1.045, 7.006, 12.711], [-5.024, 5.041, 12.714], [-6.002, 8.031, 12.71], [-3.999, 2.011, 12.724], [-1.99, 6.025, 12.725], [-1.978, 1.016, 14.218], [-6.016, 3.008, 14.22], [-2.996, 4.018, 14.238], [-0.983, 8.034, 14.238], [-7.012, 6.022, 14.248], [-4.998, 10.046, 14.25], [0.027, 5.002, 14.26], [-4.009, 7.052, 14.263], [-8.013, 4.02, 15.796], [-0.991, 3.01, 15.821], [-6.007, 8.033, 15.824], [-2.994, 9.043, 15.825], [-5.007, 5.018, 15.825], [1.022, 7.034, 15.825], [-1.992, 6.026, 15.832], [-3.999, 2.012, 15.837], [-7.011, 6.025, 17.395], [-6.007, 3.018, 17.392], [-2.996, 4.019, 17.392], [-1.992, 1.009, 17.389], [-5.001, 10.042, 17.394], [-3.999, 7.029, 17.397], [-0.989, 8.036, 17.391], [0.014, 5.024, 17.394], [-0.988, 3.017, 18.986], [-8.013, 4.02, 18.983], [-5.004, 5.024, 18.986], [-3.999, 2.014, 18.989], [1.018, 7.032, 18.99], [-6.005, 8.034, 18.99], [-2.996, 9.038, 18.994], [-1.993, 6.029, 18.995]]}, "structure_relaxed_in_r2scan": {"lattice_angstrom": [[4.014, 8.028, 0.0], [-8.028, 4.014, 0.0], [-0.479, -2.582, 36.167]], "species": ["W", "W", "W", "W", "W", "W", "W", "W", "W", "W", "W", "W", "W", "W", "W", "W", "W", "W", "W", "W", "W", "W", "W", "W", "As", "As", "As", "As", "Al", "Al", "Al", "Al", "Al", "Al", "As", "As", "As", "As", "As", "Al", "Al", "Al", "Al", "Al", "As", "As", "As", "As", "As", "Al", "Al", "Al", "Al", "Al", "As", "As", "As", "As", "As", "Al", "Al", "Al", "Al", "Al", "As", "As", "As", "As", "As", "Al", "Al", "Al", "Al", "Al", "As", "As", "As", "As", "As", "Al", "Al", "Al", "Al", "Al", "As", "As", "As", "As", "As", "Al", "Al", "Al", "Al", "Al", "As", "As", "As", "As", "As", "Al", "Al", "Al", "Al", "Al", "Al", "Al", "As", "As", "As", "As", "W", "W", "W", "W", "W", "W", "W", "W", "W", "W", "W", "W", "W", "W", "W", "W", "W", "W", "W", "W", "W", "W", "W", "W", "W", "W", "W", "W", "W", "W", "W", "W", "W", "W", "W", "W", "W", "W", "W", "W"], "cartesian_positions_angstrom": [[0.491, 7.606, -15.673], [-0.511, 0.574, -15.672], [-3.519, 9.608, -15.666], [-4.529, 2.59, -15.66], [-1.515, 3.588, -15.657], [1.496, 4.593, -15.654], [-2.521, 6.599, -15.639], [-5.533, 5.596, -15.636], [0.488, 2.592, -14.04], [-4.523, 7.604, -14.034], [-0.516, 5.591, -14.038], [-3.526, 4.591, -14.032], [2.5, 6.59, -14.049], [-2.521, 1.595, -14.043], [-1.522, 8.615, -14.024], [-6.523, 3.584, -14.023], [-0.511, 0.58, -12.598], [0.49, 7.605, -12.601], [-1.512, 3.626, -12.51], [1.479, 4.556, -12.504], [-3.554, 9.607, -12.562], [-4.484, 2.598, -12.538], [-2.526, 6.556, -12.45], [-5.533, 5.64, -12.418], [-4.468, 7.678, -11.167], [-3.602, 4.55, -11.138], [0.366, 2.482, -11.145], [-0.382, 5.715, -11.143], [-1.472, 8.74, -10.942], [-6.57, 3.438, -10.942], [2.521, 6.787, -10.885], [-2.528, 1.377, -10.845], [-5.901, 6.138, -9.442], [-2.081, 5.844, -9.371], [2.005, 8.031, -8.73], [-1.982, 8.103, -8.532], [-6.065, 3.918, -8.512], [-1.972, 3.644, -8.457], [1.996, 4.311, -8.455], [0.063, 7.977, -7.167], [3.939, 8.061, -7.157], [-3.971, 3.939, -7.095], [-4.052, 8.085, -7.085], [0.014, 3.988, -7.042], [-0.001, 9.971, -5.679], [-4.009, 6.011, -5.71], [-4.015, 10.083, -5.673], [0.0, 1.977, -5.65], [-0.001, 6.025, -5.667], [2.007, 6.021, -4.257], [-2.007, 2.007, -4.257], [-2.007, 6.021, -4.257], [-2.007, 10.034, -4.257], [-6.021, 6.021, -4.257], [2.007, 8.028, -2.838], [-2.007, 4.014, -2.838], [-2.007, 8.028, -2.838], [-6.021, 4.014, -2.838], [2.007, 4.014, -2.838], [-4.014, 8.028, -1.419], [4.014, 8.028, -1.419], [0.0, 4.014, -1.419], [0.0, 8.028, -1.419], [-4.014, 4.014, -1.419], [-4.014, 10.034, 0.0], [0.0, 2.007, 0.0], [0.0, 6.021, 0.0], [-4.014, 2.007, 0.0], [-4.014, 6.021, 0.0], [-2.007, 6.021, 1.419], [-2.007, 10.034, 1.419], [-6.021, 6.021, 1.419], [2.007, 6.021, 1.419], [-2.007, 2.007, 1.419], [-2.007, 8.028, 2.838], [-6.021, 4.014, 2.838], [2.007, 4.014, 2.838], [2.007, 8.028, 2.838], [-2.007, 4.014, 2.838], [0.0, 4.014, 4.257], [0.0, 8.028, 4.257], [-4.014, 4.014, 4.257], [-4.014, 8.028, 4.257], [0.0, 0.0, 4.257], [-0.04, 6.036, 5.694], [-4.013, 2.007, 5.635], [-3.972, 6.007, 5.693], [-3.997, 10.04, 5.708], [-0.017, 2.001, 5.707], [-5.988, 5.894, 7.073], [1.974, 6.15, 7.076], [-1.947, 10.002, 7.106], [-2.065, 2.045, 7.106], [-2.007, 6.025, 7.201], [1.998, 4.014, 8.271], [-5.844, 3.873, 8.602], [1.84, 8.175, 8.604], [-2.234, 4.001, 8.6], [-1.782, 8.05, 8.604], [-3.996, 8.413, 9.52], [-0.032, 3.619, 9.532], [-8.021, 4.018, 9.664], [-3.006, 3.878, 11.086], [-0.986, 8.168, 11.088], [-5.827, 2.991, 11.12], [1.836, 9.064, 11.119], [-4.957, 10.065, 11.178], [-7.058, 5.996, 11.179], [-0.113, 5.208, 11.308], [-3.878, 6.84, 11.31], [-8.016, 4.017, 12.508], [-0.941, 3.015, 12.672], [-3.05, 9.035, 12.674], [1.054, 7.001, 12.7], [-5.04, 5.045, 12.706], [-6.011, 8.026, 12.691], [-4.004, 2.01, 12.733], [-1.995, 6.025, 12.746], [-1.98, 1.006, 14.172], [-6.023, 3.014, 14.176], [-3.001, 4.015, 14.197], [-0.989, 8.032, 14.196], [-7.008, 6.023, 14.194], [-5.01, 10.038, 14.193], [0.028, 5.009, 14.202], [-4.018, 7.039, 14.203], [-8.017, 4.016, 15.789], [-0.994, 3.012, 15.813], [-6.009, 8.031, 15.816], [-2.992, 9.036, 15.813], [-5.008, 5.013, 15.82], [1.017, 7.037, 15.816], [-1.996, 6.023, 15.823], [-4.001, 2.011, 15.826], [-7.014, 6.023, 17.349], [-6.01, 3.014, 17.353], [-2.998, 4.017, 17.358], [-1.994, 1.007, 17.348], [-5.005, 10.04, 17.343], [-4.004, 7.027, 17.348], [-0.99, 8.03, 17.349], [0.014, 5.021, 17.346], [-0.994, 3.012, 18.978], [-8.012, 4.02, 18.97], [-5.004, 5.019, 18.981], [-4.004, 2.014, 18.98], [1.015, 7.028, 18.97], [-6.009, 8.029, 18.965], [-2.998, 9.035, 18.974], [-1.996, 6.023, 18.978]]}}, {"contact_face": "(110)", "contact_strains_percent": [3.4, -2.5], "area_angstrom2": 64.4, "formula": "Al33As33W54", "electron_barrier_eV": 1.04, "hole_barrier_eV": 0.95, "interface_energy_J_per_m2": 2.21, "rough_electron_barriers_at_the_semiconductors_upper_and_lower_faces_from_the_field_in_its_middle_eV": [0.69, 1.39], "k_mesh": [4, 4, 1], "largest_force_eV_per_angstrom": 0.06, "relaxation_settled": true, "thickest_mixed_layer_angstrom": 0.0, "contact_atoms": 54, "contact_atoms_over_3.6_angstrom_from_the_semiconductors": 36, "structure_from_the_learned_potential": {"lattice_angstrom": [[8.028, 0.0, 0.0], [0.0, 8.028, 0.0], [-3.073, 2.581, 36.285]], "species": ["W", "W", "W", "W", "W", "W", "W", "W", "W", "W", "W", "W", "W", "W", "W", "W", "W", "W", "As", "As", "Al", "Al", "Al", "Al", "As", "As", "As", "As", "Al", "Al", "Al", "Al", "As", "As", "As", "As", "Al", "Al", "Al", "Al", "As", "As", "As", "As", "Al", "Al", "Al", "Al", "As", "As", "As", "As", "Al", "Al", "Al", "Al", "As", "As", "As", "As", "Al", "Al", "Al", "Al", "As", "As", "As", "As", "Al", "Al", "Al", "Al", "As", "As", "As", "As", "Al", "Al", "Al", "Al", "Al", "As", "As", "As", "W", "W", "W", "W", "W", "W", "W", "W", "W", "W", "W", "W", "W", "W", "W", "W", "W", "W", "W", "W", "W", "W", "W", "W", "W", "W", "W", "W", "W", "W", "W", "W", "W", "W", "W", "W"], "cartesian_positions_angstrom": [[4.013, 4.006, -14.582], [6.73, 4.894, -14.579], [1.294, 3.116, -14.58], [4.001, 6.691, -14.573], [4.027, 1.321, -14.57], [1.321, 0.43, -14.561], [6.703, 7.581, -14.56], [6.678, 2.212, -14.555], [1.348, 5.797, -14.555], [5.39, 5.755, -12.457], [2.632, 2.255, -12.457], [5.372, 3.107, -12.382], [2.655, 4.904, -12.384], [8.025, 4.004, -12.352], [2.651, 7.596, -12.333], [5.366, 0.414, -12.326], [8.018, 1.35, -12.276], [8.032, 6.662, -12.275], [3.988, 6.29, -10.493], [4.039, 1.753, -10.49], [1.426, 6.106, -10.009], [6.599, 1.916, -10.009], [1.472, 1.977, -9.975], [6.554, 6.036, -9.974], [1.901, 4.045, -8.592], [6.126, 3.977, -8.587], [1.885, 8.045, -8.457], [6.14, 8.004, -8.457], [4.012, 4.014, -7.227], [4.013, 0.001, -7.177], [0.001, 4.011, -7.055], [8.027, -0.003, -6.958], [4.016, 6.009, -5.738], [4.011, 2.02, -5.737], [8.027, 5.995, -5.622], [8.028, 2.027, -5.622], [6.021, 2.007, -4.257], [6.021, 6.021, -4.257], [2.007, 2.007, -4.257], [2.007, 6.021, -4.257], [6.021, 4.014, -2.838], [6.021, 0.0, -2.838], [2.007, 4.014, -2.838], [2.007, 0.0, -2.838], [0.0, 0.0, -1.419], [0.0, 4.014, -1.419], [4.014, 0.0, -1.419], [4.014, 4.014, -1.419], [0.0, 2.007, 0.0], [0.0, 6.021, 0.0], [4.014, 2.007, 0.0], [4.014, 6.021, 0.0], [2.007, 6.021, 1.419], [2.007, 2.007, 1.419], [6.021, 6.021, 1.419], [6.021, 2.007, 1.419], [2.007, 0.0, 2.838], [2.007, 4.014, 2.838], [6.021, 0.0, 2.838], [6.021, 4.014, 2.838], [4.014, 4.014, 4.257], [4.014, 0.0, 4.257], [8.028, 4.014, 4.257], [8.028, 0.0, 4.257], [4.024, 6.06, 5.685], [4.044, 1.966, 5.64], [8.009, 6.039, 5.782], [8.025, 1.998, 5.667], [2.035, 1.903, 7.01], [6.025, 1.908, 7.091], [2.065, 6.13, 7.142], [5.951, 6.193, 7.21], [5.632, 3.987, 8.333], [2.161, 3.942, 8.342], [2.132, 0.076, 8.632], [6.108, 0.121, 8.791], [7.9, 3.935, 9.018], [3.999, 0.608, 10.261], [0.3, 7.948, 10.26], [2.389, 3.304, 10.707], [5.062, 3.637, 10.745], [7.974, 5.529, 10.845], [4.537, 6.186, 10.853], [7.683, 2.331, 10.914], [3.653, 2.094, 12.653], [6.261, 5.66, 12.75], [0.918, 3.947, 12.757], [0.997, 1.226, 12.781], [3.566, 4.781, 12.814], [3.607, 7.468, 12.817], [6.294, 0.342, 12.826], [0.976, 6.674, 12.829], [6.298, 3.003, 12.91], [7.613, 7.485, 14.982], [4.973, 1.219, 14.992], [2.291, 3.013, 15.006], [2.271, 5.695, 15.022], [4.931, 3.912, 15.029], [7.643, 4.811, 15.026], [4.942, 6.58, 15.029], [2.302, 0.363, 15.026], [7.671, 2.133, 15.036], [3.62, 7.482, 17.244], [0.94, 6.591, 17.246], [6.295, 5.698, 17.244], [3.623, 2.13, 17.248], [0.946, 1.233, 17.243], [6.295, 0.347, 17.245], [3.615, 4.801, 17.253], [0.944, 3.916, 17.248], [6.292, 3.018, 17.252], [2.281, 0.345, 19.481], [7.632, 7.481, 19.484], [4.955, 6.587, 19.487], [2.281, 3.017, 19.486], [7.63, 2.131, 19.488], [4.954, 1.238, 19.488], [2.278, 5.696, 19.485], [7.629, 4.804, 19.483], [4.955, 3.908, 19.489]]}, "structure_relaxed_in_r2scan": {"lattice_angstrom": [[8.028, 0.0, 0.0], [0.0, 8.028, 0.0], [-3.07, 2.586, 36.277]], "species": ["W", "W", "W", "W", "W", "W", "W", "W", "W", "W", "W", "W", "W", "W", "W", "W", "W", "W", "As", "As", "Al", "Al", "Al", "Al", "As", "As", "As", "As", "Al", "Al", "Al", "Al", "As", "As", "As", "As", "Al", "Al", "Al", "Al", "As", "As", "As", "As", "Al", "Al", "Al", "Al", "As", "As", "As", "As", "Al", "Al", "Al", "Al", "As", "As", "As", "As", "Al", "Al", "Al", "Al", "As", "As", "As", "As", "Al", "Al", "Al", "Al", "As", "As", "As", "As", "Al", "Al", "Al", "Al", "Al", "As", "As", "As", "W", "W", "W", "W", "W", "W", "W", "W", "W", "W", "W", "W", "W", "W", "W", "W", "W", "W", "W", "W", "W", "W", "W", "W", "W", "W", "W", "W", "W", "W", "W", "W", "W", "W", "W", "W"], "cartesian_positions_angstrom": [[4.008, 3.996, -14.564], [6.718, 4.879, -14.569], [1.305, 3.114, -14.57], [3.997, 6.676, -14.558], [4.026, 1.317, -14.556], [1.325, 0.428, -14.558], [6.695, 7.563, -14.555], [6.67, 2.2, -14.546], [1.353, 5.791, -14.549], [5.375, 5.738, -12.438], [2.65, 2.25, -12.435], [5.358, 3.083, -12.355], [2.67, 4.905, -12.358], [8.026, 3.996, -12.383], [2.639, 7.59, -12.338], [5.373, 0.397, -12.333], [8.026, 1.34, -12.279], [8.023, 6.655, -12.274], [4.002, 6.324, -10.459], [4.027, 1.727, -10.448], [1.397, 6.152, -10.001], [6.629, 1.891, -10.005], [1.429, 1.965, -9.988], [6.599, 6.069, -9.984], [1.893, 4.049, -8.624], [6.136, 3.99, -8.617], [1.886, 8.057, -8.439], [6.135, 8.009, -8.443], [4.014, 4.016, -7.252], [4.011, 0.003, -7.158], [0.001, 4.019, -7.068], [8.025, 0.006, -6.948], [4.016, 6.002, -5.736], [4.011, 2.031, -5.735], [8.025, 5.997, -5.62], [8.03, 2.041, -5.619], [6.021, 2.007, -4.257], [6.021, 6.021, -4.257], [2.007, 2.007, -4.257], [2.007, 6.021, -4.257], [6.021, 4.014, -2.838], [6.021, 0.0, -2.838], [2.007, 4.014, -2.838], [2.007, 0.0, -2.838], [0.0, 0.0, -1.419], [0.0, 4.014, -1.419], [4.014, 0.0, -1.419], [4.014, 4.014, -1.419], [0.0, 2.007, 0.0], [0.0, 6.021, 0.0], [4.014, 2.007, 0.0], [4.014, 6.021, 0.0], [2.007, 6.021, 1.419], [2.007, 2.007, 1.419], [6.021, 6.021, 1.419], [6.021, 2.007, 1.419], [2.007, 0.0, 2.838], [2.007, 4.014, 2.838], [6.021, 0.0, 2.838], [6.021, 4.014, 2.838], [4.014, 4.014, 4.257], [4.014, 0.0, 4.257], [8.028, 4.014, 4.257], [8.028, 0.0, 4.257], [4.019, 6.054, 5.681], [4.042, 1.971, 5.638], [8.01, 6.042, 5.779], [8.021, 2.0, 5.666], [2.032, 1.906, 7.018], [6.02, 1.92, 7.095], [2.062, 6.125, 7.154], [5.948, 6.201, 7.211], [5.65, 4.003, 8.343], [2.18, 3.934, 8.361], [2.151, 0.074, 8.628], [6.107, 0.131, 8.785], [7.923, 3.929, 9.026], [3.993, 0.638, 10.299], [0.309, 7.949, 10.254], [2.377, 3.236, 10.722], [5.058, 3.709, 10.752], [7.994, 5.528, 10.84], [4.527, 6.212, 10.865], [7.662, 2.314, 10.9], [3.66, 2.096, 12.691], [6.296, 5.667, 12.762], [0.93, 3.96, 12.805], [0.981, 1.234, 12.788], [3.575, 4.774, 12.84], [3.611, 7.469, 12.854], [6.297, 0.328, 12.818], [0.964, 6.662, 12.84], [6.294, 2.983, 12.901], [7.623, 7.475, 14.993], [4.974, 1.222, 15.001], [2.278, 3.004, 15.022], [2.274, 5.692, 15.027], [4.94, 3.91, 15.034], [7.633, 4.799, 15.028], [4.939, 6.581, 15.022], [2.294, 0.356, 15.04], [7.66, 2.117, 15.041], [3.621, 7.479, 17.244], [0.943, 6.583, 17.253], [6.294, 5.691, 17.252], [3.622, 2.127, 17.252], [0.942, 1.222, 17.25], [6.291, 0.337, 17.255], [3.617, 4.797, 17.254], [0.942, 3.907, 17.251], [6.294, 3.01, 17.256], [2.284, 0.34, 19.478], [7.63, 7.476, 19.486], [4.955, 6.58, 19.487], [2.283, 3.008, 19.485], [7.626, 2.131, 19.486], [4.958, 1.228, 19.481], [2.279, 5.692, 19.477], [7.627, 4.8, 19.478], [4.954, 3.906, 19.486]]}}], "run_times": ["structure search with the learned potential PET-MAD, 4 runs (83 to 155 atoms): 310 to 859 s each on 16 vCPUs (AMD EPYC, Intel Xeon).", "r²SCAN relaxation in our DFT code, 2 runs (120 to 150 atoms): 155 to 212 s each on 16 vCPUs (AMD EPYC).", "r²SCAN single point in our DFT code (150 atoms): 3,824 s on 16 vCPUs (Intel Xeon).", "r²SCAN single point in our DFT code (120 atoms): 231 s on 16 vCPUs (Intel Xeon)."]}